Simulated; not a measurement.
{"step": "Al(acac)* → Al* + acac*", "abbreviations": {"acac": "acetylacetonate, C5H7O2"}, "face": "θ-CuAl₂(001)", "about": "Part of a network of reactions for the thermal atomic layer deposition of CuAl2 on itself. The slab was cut from the crystal at rev-vdW-DF2's lattice (a = 6.044, c = 4.870 Å), and is 7.1 Å thick, with its lowest 55% of atoms held and Al outermost. In rev-vdW-DF2 it had the lowest surface energy of 29 endings of 9 low-index faces that aren't polar, each in its smallest cell, at chemical potentials midway between those of the film's equilibria with its two neighbouring solids. In rev-vdW-DF2's tests of this slab with Cl, CO and an adatom, a finer k-mesh than the energies' moved an energy of adsorption by up to 0.07 eV (5.8%), a wider cell (where the site was the same) by 0.02 eV (1.8%), and more held layers by 0.10 eV (8.0%), where the percentages are of those energies' mean size. The film is taken to be this form of the crystal, though it may grow in another, or be amorphous.", "method": "Plane-wave PAW DFT in our DFT code. rev-vdW-DF2 made the structures and vibrations, from starts that learned potentials proposed, and r²SCAN+rVV10, optB88-vdW and RPBE are single points on those structures. optB88-vdW is close kin to rev-vdW-DF2, so their agreement shows little, and RPBE has no dispersion, so it binds large fragments too weakly. A star marks what is adsorbed. Each fragment is alone in its cell on a clean face, where a film that grows is crowded and rough. Energies are electronic, with no zero-point energy unless they say so. The slab is Al64Cu24, with its lowest 48 atoms held, in a cell of 1.46 nm² by 27.5 Å, with a dipole correction. Its k-mesh is 3×3 for structures and 3×3 for energies, which are extrapolated from a Gaussian smearing of 0.2 eV. Each energy had a search for lower electronic states. rev-vdW-DF2's also tested for a magnet, and the other methods have spin only where it found one. Wavenumbers are with the slab held still, so by the reduced mass the stretch of a bond to one of its atoms is too low, by up to about half where that atom is much the lighter. Reactants and products are each at their lowest found, and apart, from runs that aren't among those timed here. Atoms count as bonded within 1.22 times the sum of their covalent radii plus 0.1 Å, and hollows of different stacking aren't told apart.", "search": "The learned potential PET-MAD began 32 scans, and refined the lowest, which it also tried at 24 other places. Another learned potential climbed from 32 copies of the lowest tops. DFT tried 4 of the lowest paths, and a lower one may exist. Moves between sites and conformers are taken to be faster than the step. One calculator jumped between all these structures, which is the likely cause of any warning on its trajectory's energy.", "known_errors": ["Against 15 barriers of small molecules on Ru, Rh, Ir and NiAl, derived from measurements (three are those of functionals that match molecular beams, one of them RPBE), the mean absolute error was 0.41 eV (46% of the mean size) in rev-vdW-DF2, 0.50 (55%) in r²SCAN+rVV10, 0.35 (39%) in optB88-vdW and 0.16 (18%) in RPBE. On average rev-vdW-DF2 put the 7 from the gas 0.56 eV (77%) too low, the 5 splittings on the surface 0.29 eV (31%) too low and the 3 recombinations 0.28 eV (22%) too high. In rev-vdW-DF2, 29 differences between them of over 0.2 eV (0.87 on average) were 58% off, and 86% had the right sign. So rev-vdW-DF2 missed our pass mark (0.2 eV and 25%, with differences under 50% off and 85% right in sign). RPBE met it. Trends between faces are barely tested. No measured case had a halogen, a precursor or a large ligand, or was on Mo or a silicide.", "In all 26 whole reactions that were checked against tabulated enthalpies (of metal halides, carbonyls and RuO₄), all four methods put the way from the gaseous precursor to the film too far uphill, by a mean 1.6 to 1.9 eV a molecule (47% to 57% of the mean size). Their spread doesn't show this error, and how it's shared among the steps is unknown.", "A random 162 steps were searched again on PET-MAD alone, about three times as hard and from another seed. In rev-vdW-DF2 its top was over 0.1 eV lower (about 14% of a typical barrier) in 24, and that much higher in 11. Only 10 of the lower ones were converged saddles that lead to the products, and those were at most 0.5 eV lower.", "As a test of the program alone, VASP made r²SCAN+rVV10 single points on the same structures for 1099 steps of smaller fragments without spin. Its barriers differed from our DFT code's by a mean 0.004 eV (0.6% of their mean size), and by at most 0.03."], "outcome": "The top is a saddle that was converged on DFT's forces, with a negative curvature along its mode. DFT relaxations from its two sides gave the structures before and after it. Those could stop at 0.05 eV/Å, so either may be a shelf and no true minimum. It's the highest point of a path of several stages, not all of which DFT followed.", "top_above_the_reactants_eV": {"rev-vdW-DF2": 0.63, "r²SCAN+rVV10": 0.76, "optB88-vdW": 0.67, "RPBE": 0.63, "range": "0.13 eV, 19% of their mean size (0.13 eV without RPBE)"}, "reaction_energy_eV": {"rev-vdW-DF2": -0.39, "r²SCAN+rVV10": -0.44, "optB88-vdW": -0.34, "RPBE": -0.58, "range": "0.24 eV, 55% of their mean size (0.10 eV without RPBE)", "signs": "agree"}, "rates": {"about": "By transition-state theory, at kT/h over the highest in free energy of the top and the two sides, with no tunnelling, diffusion or count of equivalent paths. Where two fragments meet, a constant is per site, and is to be multiplied by both coverages. The adsorbate's atoms vibrate harmonically on a rigid slab, with imaginary modes and those under 50 cm⁻¹ raised to that, which understates the entropy of what is loosely bound.", "°C": [200, 300, 400], "forward": {"rev-vdW-DF2_zero_point_change_to_the_top_eV": -0.03, "rev-vdW-DF2_prefactor_over_the_top_at_300_°C_per_s": "1.1e+13", "log10_rate_constant_per_s": {"rev-vdW-DF2": [6.6, 7.8, 8.6], "r²SCAN+rVV10": [5.2, 6.6, 7.6], "optB88-vdW": [6.2, 7.4, 8.3], "RPBE": [6.6, 7.8, 8.6], "range": [1.4, 1.2, 1.0], "range_without_RPBE": [1.4, 1.2, 1.0]}}, "backward": {"rev-vdW-DF2_zero_point_change_to_the_top_eV": -0.02, "rev-vdW-DF2_prefactor_over_the_top_at_300_°C_per_s": "9.2e+12", "log10_rate_constant_per_s": {"rev-vdW-DF2": [2.3, 4.2, 5.5], "r²SCAN+rVV10": [0.3, 2.6, 4.1], "optB88-vdW": [2.4, 4.3, 5.6], "RPBE": [0.3, 2.6, 4.1], "range": [2.1, 1.7, 1.5], "range_without_RPBE": [2.1, 1.7, 1.5]}}}, "in_rev-vdW-DF2": {"apart": {"Al(acac)*": "Al to 3 Al; C to 1 Al; O to 1 Al (×2)", "Al*": "Al to 4 Al and 1 Cu", "acac*": "C to 1 Al (×2); O to 2 Al; O to 1 Al"}, "along_the_path": {"before": {"eV_against_the_top_on_the_structures_mesh": -0.04, "parting_Al1–O7_Å": 1.99, "bonded": "Al to 3 Al; O to 1 Al; C to 1 Al; O to 2 Al"}, "top": {"eV_against_the_top_on_the_structures_mesh": 0.0, "parting_Al1–O7_Å": 2.36, "bonded": "Al to 3 Al and 1 Cu; O to 1 Al; C to 1 Al; O to 2 Al"}, "after": {"eV_against_the_top_on_the_structures_mesh": -0.42, "parting_Al1–O7_Å": 3.91, "bonded": "Al to 3 Al; O to 1 Al; C to 1 Al (×2); O to 2 Al"}}, "at_the_top": {"bonds_to_the_slab_Å": {"Al1–Al(s)": [2.64, 2.76, 2.92], "Al1–Cu(s)": [2.99], "O7–Al(s)": [1.86], "C10–Al(s)": [2.06], "O15–Al(s)": [1.87, 1.93]}, "own_bonds_Å": {"C2–C6": 1.5, "Al1–O7": 2.36, "C6–O7": 1.38, "C6–C8": 1.36, "C8–C10": 1.49, "C10–C11": 1.52, "C10–O15": 1.48}, "bader_charge_e": -2.08, "bader_charges_e": {"Al1": 0.42, "C2": 0.03, "C6": 0.47, "O7": -1.39, "C8": -0.1, "C10": -0.15, "C11": 0.02, "O15": -1.44}, "work_function_eV": {"clean": 4.06, "with_it": 3.81}, "d_band_centre_of_the_bonded_atoms_when_clean_eV": -3.8, "largest_move_of_a_slab_atom_Å": 0.85, "wavenumbers_cm-1": "95i 75 93 120 125 153 163 192 195 215 236 260 291 322 420 470 502 517 600 710 764 789 868 923 986 1003 1012 1060 1144 1159 1277 1342 1354 1409 1418 1424 1428 1571 2899 2916 2963 2970 3004 3033 3065", "structure_Å": "Al1 0.00 0.00 1.94; C2 -2.22 -3.56 3.52; H3 -2.11 -4.51 4.07; H4 -2.41 -2.75 4.23; H5 -3.11 -3.63 2.87; C6 -1.01 -3.25 2.70; O7 -1.14 -2.07 2.00; C8 0.08 -4.06 2.63; H9 0.06 -4.98 3.22; C10 1.37 -3.77 1.94; C11 2.50 -3.53 2.94; H12 2.63 -4.41 3.58; H13 2.25 -2.66 3.59; H14 3.45 -3.33 2.43; O15 1.19 -2.56 1.12; Cu(s) 0.45 -0.42 -0.99; Al(s) 1.72 1.41 0.29; Al(s) -1.76 0.57 0.05; Al(s) -0.53 -2.34 0.27; Al(s) 1.91 -5.00 0.37; Al(s) 2.43 -1.58 0.12"}}, "doubts": ["Some of these results are doubtful; see the notes after them."], "notes_on_the_results": {"doubts": ["Al(acac)* moves an atom of the slab by 0.81 Å, so it doesn't simply lie on the face as that was cut.", "acac* moves an atom of the slab by 0.8 Å, so it doesn't simply lie on the face as that was cut.", "The top moves an atom of the slab by 0.85 Å, so it doesn't simply lie on the face as that was cut."]}, "run_times": ["a search for a fragment's poses with the learned potential PET-MAD (103 atoms): 933 s on 16 vCPUs (AMD EPYC).", "a search for a step's saddles with the learned potential PET-MAD (103 atoms): 2,567 s on 16 vCPUs (AMD EPYC).", "rev-vdW-DF2 search for a saddle and its ends in our DFT code, with the learned potential PET-MAD choosing the steps, 2 runs (103 atoms): 1,405 to 2,209 s each on 16 vCPUs (AMD EPYC).", "rev-vdW-DF2 relaxation of a slab in our DFT code (88 atoms): 45 s on 16 vCPUs (AMD EPYC).", "rev-vdW-DF2 single point on a slab in our DFT code, with a search for lower electronic states, 3 runs (88 to 103 atoms): 40 to 345 s each on 16 vCPUs (AMD EPYC).", "r²SCAN+rVV10 single point on a slab in our DFT code, with a search for lower electronic states, 2 runs (88 to 103 atoms): 124 to 267 s each on 16 vCPUs (AMD EPYC).", "optB88-vdW single point on a slab in our DFT code, with a search for lower electronic states, 2 runs (88 to 103 atoms): 56 to 89 s each on 16 vCPUs (AMD EPYC).", "RPBE single point on a slab in our DFT code, with a search for lower electronic states, 2 runs (88 to 103 atoms): 32 to 62 s each on 16 vCPUs (AMD EPYC).", "searches for saddles and their ends with a learned potential, and not DFT (103 atoms): 11 s on one shared H100.", "rev-vdW-DF2 force constants of an adsorbate by finite differences in our DFT code, 3 runs (103 atoms): 1,124 to 1,292 s each on 16 vCPUs (AMD EPYC)."]}